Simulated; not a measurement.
{"series": "The ions of MoCp₂₋ₙFₙ, in the gas", "what_changes": "the number of Cp ligands that F replaces, n", "about": "These values are gathered from the members' own records, and the series may have further members that aren't given here. A pair of members is compared in the methods that have both. The methods disagree on it if two put it in opposite orders, each by more than any stated margin, and it's otherwise too close to tell if one is within that margin. Signs are counted likewise. A percentage is null where the mean size is within the margin. Agreement between methods doesn't show that they're right.", "quantities": [{"quantity": "the vertical ionisation energy, in eV", "methods_and_checks": ["Single points in PySCF, in a triple-zeta basis with diffuse functions (quadruple zeta for CCSD(T)), on ωB97X-D3(BJ) structures, with a shared spin–orbit shift and, unless the value is vertical, zero-point energy. A member may never have been made. The check that follows covers only the members that are marked as within it. On 24 measured vertical ionisation energies of transition metals' compounds (d⁰ and d¹⁰ halides and oxides, metallocenes and two carbonyls), ωB97M-V is off by a mean of 0.22 eV (2.3%), which passes the limit of 5% that was set beforehand, as do its trends."], "members": [{"member": "MoCp2", "note": "It's within the check.", "ωB97M-V": 5.93, "PBE0-D3(BJ)": 5.87, "r²SCAN-D4": 5.92, "B2GP-PLYP-D3(BJ)": 5.98}, {"member": "MoCpF", "ωB97M-V": 6.82, "PBE0-D3(BJ)": 6.71, "r²SCAN-D4": 6.69, "B2GP-PLYP-D3(BJ)": 6.8, "CCSD(T)": 6.83}, {"member": "MoF2", "ωB97M-V": 8.83, "PBE0-D3(BJ)": 8.97, "r²SCAN-D4": 9.04, "B2GP-PLYP-D3(BJ)": 8.9, "CCSD(T)": 8.99}], "agreement": {"margin": 0.05, "all methods": {"on_each_member's_sign": {"agree": 3, "disagree": 0}, "on_each_pair's_order": {"agree": 3, "disagree": 0}}, "PBE0-D3(BJ) against ωB97M-V": {"on_each_member's_sign": {"agree": 3, "disagree": 0}, "on_each_pair's_order": {"agree": 3, "disagree": 0}, "mean_difference": -0.01, "mean_absolute_difference_as_percent_of_the_mean_size": 1.4, "mean_absolute_difference_in_changes_between_members_as_percent_of_their_mean_size": 8.6}, "r²SCAN-D4 against ωB97M-V": {"on_each_member's_sign": {"agree": 3, "disagree": 0}, "on_each_pair's_order": {"agree": 3, "disagree": 0}, "mean_difference": 0.0233, "mean_absolute_difference_as_percent_of_the_mean_size": 1.6, "mean_absolute_difference_in_changes_between_members_as_percent_of_their_mean_size": 11.7}, "B2GP-PLYP-D3(BJ) against ωB97M-V": {"on_each_member's_sign": {"agree": 3, "disagree": 0}, "on_each_pair's_order": {"agree": 3, "disagree": 0}, "mean_difference": 0.0333, "mean_absolute_difference_as_percent_of_the_mean_size": 0.6, "mean_absolute_difference_in_changes_between_members_as_percent_of_their_mean_size": 3.1}, "CCSD(T) against ωB97M-V": {"on_each_member's_sign": {"agree": 2, "disagree": 0}, "on_each_pair's_order": {"agree": 1, "disagree": 0}, "mean_difference": 0.085, "mean_absolute_difference_as_percent_of_the_mean_size": 1.1, "mean_absolute_difference_in_changes_between_members_as_percent_of_their_mean_size": 7.5}}}, {"quantity": "the adiabatic ionisation energy, in eV", "methods_and_checks": ["Single points in PySCF, in a triple-zeta basis with diffuse functions (quadruple zeta for CCSD(T)), on ωB97X-D3(BJ) structures, with a shared spin–orbit shift and, unless the value is vertical, zero-point energy. A member may never have been made. Each ion has the lowest form that any start reached. Other isomers weren't searched for, and may lie lower. The check that follows covers only the members that are marked as within it. On 23 measured adiabatic ionisation energies of transition metals' compounds (small oxides, carbonyls, Cp compounds and three monofluorides), ωB97M-V is off by a mean of 0.22 eV (2.9%), which passes the limit of 5% that was set beforehand, as do its trends."], "members": [{"member": "MoCp2", "note": "It's within the check.", "ωB97M-V": 5.86, "PBE0-D3(BJ)": 5.81, "r²SCAN-D4": 5.84, "B2GP-PLYP-D3(BJ)": 5.9}, {"member": "MoCpF", "ωB97M-V": 6.69, "PBE0-D3(BJ)": 6.58, "r²SCAN-D4": 6.55, "B2GP-PLYP-D3(BJ)": 6.66, "CCSD(T)": 6.69}, {"member": "MoF2", "ωB97M-V": 8.67, "PBE0-D3(BJ)": 8.78, "r²SCAN-D4": 8.89, "B2GP-PLYP-D3(BJ)": 8.75, "CCSD(T)": 8.84}], "agreement": {"margin": 0.05, "all methods": {"on_each_member's_sign": {"agree": 3, "disagree": 0}, "on_each_pair's_order": {"agree": 3, "disagree": 0}}, "PBE0-D3(BJ) against ωB97M-V": {"on_each_member's_sign": {"agree": 3, "disagree": 0}, "on_each_pair's_order": {"agree": 3, "disagree": 0}, "mean_difference": -0.0167, "mean_absolute_difference_as_percent_of_the_mean_size": 1.3, "mean_absolute_difference_in_changes_between_members_as_percent_of_their_mean_size": 7.8}, "r²SCAN-D4 against ωB97M-V": {"on_each_member's_sign": {"agree": 3, "disagree": 0}, "on_each_pair's_order": {"agree": 3, "disagree": 0}, "mean_difference": 0.02, "mean_absolute_difference_as_percent_of_the_mean_size": 1.8, "mean_absolute_difference_in_changes_between_members_as_percent_of_their_mean_size": 12.8}, "B2GP-PLYP-D3(BJ) against ωB97M-V": {"on_each_member's_sign": {"agree": 3, "disagree": 0}, "on_each_pair's_order": {"agree": 3, "disagree": 0}, "mean_difference": 0.03, "mean_absolute_difference_as_percent_of_the_mean_size": 0.7, "mean_absolute_difference_in_changes_between_members_as_percent_of_their_mean_size": 3.9}, "CCSD(T) against ωB97M-V": {"on_each_member's_sign": {"agree": 2, "disagree": 0}, "on_each_pair's_order": {"agree": 1, "disagree": 0}, "mean_difference": 0.085, "mean_absolute_difference_as_percent_of_the_mean_size": 1.1, "mean_absolute_difference_in_changes_between_members_as_percent_of_their_mean_size": 8.6}}}, {"quantity": "the adiabatic electron affinity, in eV", "methods_and_checks": ["Single points in PySCF, in a triple-zeta basis with diffuse functions (quadruple zeta for CCSD(T)), on ωB97X-D3(BJ) structures, with a shared spin–orbit shift and, unless the value is vertical, zero-point energy. A member may never have been made. Each ion has the lowest form that any start reached. Other isomers weren't searched for, and may lie lower. The check that follows covers only the members that are marked as within it. On 36 measured adiabatic electron affinities of transition metals' compounds (mostly oxides and carbonyls, with only two halides), ωB97M-V is off by a mean of 0.20 eV (9.8%), which passes the limit of 12% that was set beforehand, as do its trends."], "members": [{"member": "MoCp2", "note": "It's within the check.", "ωB97M-V": 0.45, "PBE0-D3(BJ)": 0.49, "r²SCAN-D4": 0.5, "B2GP-PLYP-D3(BJ)": 0.76}, {"member": "MoCpF", "note": "In the reference determinant of B2GP-PLYP-D3(BJ), MoCpF⁻ is a mixture of spins (⟨S²⟩ is 0.96, against 0.75 for a pure doublet), which makes B2GP-PLYP-D3(BJ) less sure.", "ωB97M-V": 0.54, "PBE0-D3(BJ)": 0.39, "r²SCAN-D4": 0.43, "B2GP-PLYP-D3(BJ)": 0.61, "CCSD(T)": 0.7}, {"member": "MoF2", "note": "The quartet of MoF2⁻ lies too close to its sextet to be sure of its spin.", "ωB97M-V": 1.29, "PBE0-D3(BJ)": 1.39, "r²SCAN-D4": 1.34, "B2GP-PLYP-D3(BJ)": 1.36, "CCSD(T)": 1.43}], "agreement": {"margin": 0.05, "all methods": {"on_each_member's_sign": {"agree": 3, "disagree": 0}, "on_each_pair's_order": {"agree": 2, "disagree": 1}}, "PBE0-D3(BJ) against ωB97M-V": {"on_each_member's_sign": {"agree": 3, "disagree": 0}, "on_each_pair's_order": {"agree": 2, "disagree": 1}, "mean_difference": -0.00333, "mean_absolute_difference_as_percent_of_the_mean_size": 12.7, "mean_absolute_difference_in_changes_between_members_as_percent_of_their_mean_size": 29.8}, "r²SCAN-D4 against ωB97M-V": {"on_each_member's_sign": {"agree": 3, "disagree": 0}, "on_each_pair's_order": {"agree": 2, "disagree": 1}, "mean_difference": -0.00333, "mean_absolute_difference_as_percent_of_the_mean_size": 9.2, "mean_absolute_difference_in_changes_between_members_as_percent_of_their_mean_size": 19.0}, "B2GP-PLYP-D3(BJ) against ωB97M-V": {"on_each_member's_sign": {"agree": 3, "disagree": 0}, "on_each_pair's_order": {"agree": 2, "disagree": 1}, "mean_difference": 0.15, "mean_absolute_difference_as_percent_of_the_mean_size": 19.7, "mean_absolute_difference_in_changes_between_members_as_percent_of_their_mean_size": 28.6}, "CCSD(T) against ωB97M-V": {"on_each_member's_sign": {"agree": 2, "disagree": 0}, "on_each_pair's_order": {"agree": 1, "disagree": 0}, "mean_difference": 0.15, "mean_absolute_difference_as_percent_of_the_mean_size": 16.4, "mean_absolute_difference_in_changes_between_members_as_percent_of_their_mean_size": 2.7}}}, {"quantity": "the peak of the total cross section for ionisation by electrons, in Å²", "methods_and_checks": ["The binary-encounter-Bethe (BEB) model, on PySCF's Hartree–Fock orbitals with its threshold moved to DFT's ionisation energy, or on G₀W₀'s levels from ωB97X-D3(BJ). Both have core potentials beyond Ne. On 1 measured peak cross section of a transition metal's compound, BEB on Hartree–Fock's levels is off by 0.30 Å² (2.0%), but that is too few to judge."], "members": [{"member": "MoCp2", "BEB on Hartree–Fock's levels": 27.6, "BEB on G₀W₀'s levels": 32.4}, {"member": "MoCpF", "BEB on Hartree–Fock's levels": 16.3, "BEB on G₀W₀'s levels": 19.3}, {"member": "MoF2", "BEB on Hartree–Fock's levels": 6.38, "BEB on G₀W₀'s levels": 7.78}], "agreement": {"BEB on G₀W₀'s levels against BEB on Hartree–Fock's levels": {"on_each_member's_sign": {"agree": 3, "disagree": 0}, "on_each_pair's_order": {"agree": 3, "disagree": 0}, "mean_difference": 3.07, "mean_absolute_difference_as_percent_of_the_mean_size": 18.3, "mean_absolute_difference_in_changes_between_members_as_percent_of_their_mean_size": 16.0}}}, {"quantity": "the mean static electronic polarisability, in Å³", "methods_and_checks": ["ωB97M-V without its VV10 term, in PySCF, with all electrons in x2c-TZVPPall and diffuse functions. The polarisability is the electronic part alone, from the dipole in small static fields. The check that follows covers only the members that are marked as within it. On 16 measured polarisabilities (of hydrides, halides, three metallocenes and OsO4), ωB97M-V is off by a mean of 0.31 Å³ (3.6%), which passes the limit of 6% that was set beforehand, as do its trends."], "members": [{"member": "MoCp2", "ωB97M-V": 20.5}, {"member": "MoCpF", "ωB97M-V": 13.0}, {"member": "MoF2", "ωB97M-V": 6.54}]}]}